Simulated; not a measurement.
{"formula": "Mn3OF5", "space_group": "C2/m", "property": "refractive index and optical absorption", "method": {"name": "r²SCAN+U by independent particles, moved to HSE06's gap, without excitons, local fields, phonons or spin–orbit coupling", "program": "dft", "known_error": "We have no test on magnets, and in our tests on 54 other crystals with direct gaps over 1.2 eV, it missed the refractive index measured below the gap by 3% on average."}, "notes": ["In a magnet one shift for all transitions is crude, and those within an ion's own shell, which colour many such crystals, are missing.", "The onsets share the error of HSE06's gap. In our tests on 44 magnetic insulators of 3d metals, HSE06 missed the measured gap, mostly an edge of absorption, by 0.7 eV on average, and was usually too wide.", "The remaining notes are on the crystal's structure and ground state.", "In our tests on five chlorides and bromides, the gap in r²SCAN with a U was up to 1.5 eV too narrow. We have tested no fluoride, whose gap may be several eV too narrow.", "r²SCAN+U can choose the wrong magnetic order, or give one to a crystal that really has none."], "structure": {"cell": {"a": 9.264, "b": 7.018, "c": 7.426, "beta": 111.41}, "sites": [["Mn", "2a", 0, 0, 0], ["Mn", "2c", 0, 0, 0.5], ["Mn", "4i", 0.3406, 0, 0.8225], ["Mn", "4i", 0.3518, 0, 0.3452], ["O", "4i", 0.4358, 0, 0.6188], ["F", "4g", 0, 0.2958, 0], ["F", "4i", 0.1273, 0, 0.3107], ["F", "4i", 0.2508, 0, 0.0551], ["F", "8j", 0.162, 0.1923, 0.6813]], "relaxed_in": "r²SCAN+U (U = 1.7 eV on Mn)", "starting_structure": "a calculated one from the Materials Project"}, "values": {"refractive_index_at_long_wavelengths": 1.79, "electronic_permittivity": 3.21, "refractive_index_at_589_nm": 2.04, "refractive_index_at_589_nm_by_polarisation": {"along b": 1.57, "at 43° from a": 1.94, "at 22° from c": 2.5}, "birefringence_at_long_wavelengths": 0.454, "birefringence_at_589_nm": 0.937, "abbe_number": null, "onset_of_direct_absorption_at_1_per_μm_eV": 2.51, "onset_above_band_gap_eV": 0.1, "onset_of_direct_absorption_at_10_per_μm_eV": 2.56, "direct_absorption_at_589_nm_per_μm": 0, "efficiency_of_an_ideal_solar_cell_0.5_μm_thick_by_direct_absorption_percent": 11.8}, "ground_state": {"method": "r²SCAN+U", "program": "dft", "energy_above_hull_meV_per_atom": 21, "magnetic_order": "antiferromagnetic"}, "notes_on_the_results": {"notes": ["Every transition is moved up by 1.15 eV, which makes the least direct gap 2.49 eV, as in HSE06. The band gap in HSE06 is 2.41 eV, and without phonons nothing is absorbed between the two.", "The transition across r²SCAN+U's least direct gap is weak: its Kane energy 2|p|²/m is 0.01 eV, as a mean over polarisations. No transition at that point up to 3.0 eV higher has a mean Kane energy of 1 eV. But absorption is strong just above that gap, so the transition across the least direct gap doesn't describe the edge.", "Some polarisation reaches 1 per μm at 2.49 eV, and each has done so by 5.14 eV. But they don't all reach it at once until 5.48 eV.", "Up to 9 eV, the mean ε₂, smoothed by 0.1 eV, has 5 peaks, of which the lowest in energy and the most prominent are 5.6 at 2.6 eV, 0.57 at 4.2 eV, 0.72 at 4.7 eV and 2.0 at 6.8 eV.", "The mean index rises by 1.3763 from 656 to 486 nm, for an Abbe number of 0.8, which doesn't count, since the crystal absorbs at or near those wavelengths.", "Sunlight (AM1.5G) offers 7.4 mA/cm² above the band gap of 2.41 eV, of which a film 500 nm thick on a mirror, with no reflection at its front, absorbs 6.1 by direct transitions. With only the radiative loss of a perfect absorber with that gap, a film's efficiency would be 11.8%."]}, "run_times": {"this_property": ["HSE06 single point with band energies (36 atoms, 3×3×3 k-mesh, bands at 8 k-points, spin-polarised): 1.8 min on 32 vCPUs (AMD EPYC).", "r²SCAN+U single point with independent-particle optics, 2 runs (36 atoms, 120 k-points, spin-polarised): 1.9 min (1 k-point for the optics, 105 empty bands) and 78 min (160 empty bands, k·p interpolation between the k-points) on 16 vCPUs (AMD EPYC).", "Together these used 22 vCPU-hours."]}}